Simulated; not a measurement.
{"formula": "RbRhIO6", "space_group": "P312", "property": "refractive index and optical absorption", "method": {"name": "r²SCAN by independent particles, moved to HSE06's gap, without excitons, local fields, phonons or spin–orbit coupling", "program": "dft", "known_error": "We have no test on magnets, and in our tests on 54 other crystals with direct gaps over 1.2 eV, it missed the refractive index measured below the gap by 3% on average."}, "notes": ["Spin–orbit coupling, which is left out, may change the gap and this spectrum.", "The onsets share the error of HSE06's gap. In our one test on a magnet of a 4d or 5d metal HSE06's gap was about 2 eV wider than the measured one, and in 44 magnetic insulators of 3d metals it missed by 0.7 eV on average.", "The remaining notes are on the crystal's structure and ground state.", "The magnetic orders were compared without spin–orbit coupling, which is strong on Rh, and can change which is lowest.", "r²SCAN can choose the wrong magnetic order, or give one to a crystal that really has none."], "caution": "Some of these results are doubtful; see the notes after them.", "structure": {"cell": {"a": 5.174, "c": 6.39}, "sites": [["Rb", "1a", 0, 0, 0], ["Rh", "1d", "1/3", "2/3", 0.5], ["I", "1f", "2/3", "1/3", 0.5], ["O", "6l", 0.3831, 0.0116, 0.6689]], "relaxed_in": "r²SCAN", "starting_structure": "a calculated one from the Open Quantum Materials Database"}, "values": {"refractive_index_at_long_wavelengths": 2.05, "electronic_permittivity": 4.2, "refractive_index_at_589_nm": 2.39, "refractive_index_at_589_nm_by_polarisation": {"across c": 2.6, "along c": 1.91}, "birefringence_at_long_wavelengths": 0.328, "birefringence_at_589_nm": 1.118, "abbe_number": null, "onset_of_direct_absorption_at_1_per_μm_eV": 1.89, "onset_above_band_gap_eV": 0.05, "onset_of_direct_absorption_at_10_per_μm_eV": 2.13, "direct_absorption_at_589_nm_per_μm": 7.0, "efficiency_of_an_ideal_solar_cell_0.5_μm_thick_by_direct_absorption_percent": 21.2}, "ground_state": {"method": "r²SCAN", "program": "dft", "energy_above_hull_meV_per_atom": 52, "magnetic_order": "ferromagnetic", "kind_of_order_is_decided_in_this_method": false}, "notes_on_the_results": {"notes": ["Every transition is moved up by 1.40 eV, which makes the least direct gap 1.89 eV, as in HSE06. The band gap in HSE06 is 1.84 eV, and without phonons nothing is absorbed between the two.", "The transition across r²SCAN's least direct gap, at M, is weak: its Kane energy 2|p|²/m is 0.02 eV, as a mean over polarisations (0.04 across c and 0.00 along c). No transition at that point up to 3.0 eV higher has a mean Kane energy of 1 eV.", "Some polarisation reaches 1 per μm at 1.89 eV, but from 2.91 to 3.37 eV none does, and only at 3.53 eV do they all. By axis, it is first reached at 1.89 eV across c and 3.42 eV along c. In between, the strongest absorption falls back to 0.00 per μm, at 3.09 eV.", "Up to 9 eV, the mean ε₂, smoothed by 0.1 eV, has peaks of 2.1 at 2.2 eV, 3.2 at 4.9 eV and 5.7 at 6.4 eV.", "Light of 589 nm lies above the direct gap, so the index there is the real part of a complex one, which we haven't tested and which can change fast with the wavelength. The mean index doesn't rise from 656 nm to 486, where it is 2.50 and 1.83, so it has no Abbe number.", "Sunlight (AM1.5G) offers 18.5 mA/cm² above the band gap of 1.84 eV, of which a film 500 nm thick on a mirror, with no reflection at its front, absorbs 15.0. With only the radiative loss of a perfect absorber with that gap, a film's efficiency would be 21.2%. That is as uncertain as the absorption near the edge.", "The shift exceeds the gap that it corrects, so the strength of the absorption near the edge is uncertain. Where that absorption is strong, the index is uncertain too, even at long wavelengths. In a magnet one shift for all transitions is crude, and those within an ion's own shell, which colour many such crystals, are missing. Its magnetic order, with its orbitals, has less symmetry than the given structure, and so adds to any difference between polarisations. Domains, or warmth, would average that part out. If p, d or f levels of I form a band edge, spin–orbit coupling mixes them, which can brighten a weak or forbidden transition, though not one that parity forbids, and can shrink the spread between polarisations.", "The order of its spins splits polarisations that the given structure makes alike, so the spread of the onsets is unsure, and the birefringence may owe something to that order.", "A weaker band lies below the main absorption, and the onset at 1 per μm may be either's.", "The remaining notes are on the crystal's structure and ground state.", "The magnetic order is undecided, since the lowest states are too close to rank with confidence.", "A distortion to a lower symmetry strains the crystal by up to 1.7% and shifts atoms by up to 0.06 Å, which is averaged out in the structure that is given.", "Without a U, the gap in r²SCAN of a compound with moments on an open d shell can be several times too narrow."]}, "run_times": {"this_property": ["HSE06 single point with band energies (9 atoms, 48 k-points, bands at 3 k-points, spin-polarised): 26 s on 16 vCPUs (Intel Xeon).", "r²SCAN single point with independent-particle optics (9 atoms, 240 k-points, 120-point k-mesh for the optics, 76 bands, k·p interpolation between the k-points, spin-polarised): 71 s on 16 vCPUs (Intel Xeon).", "r²SCAN single point with independent-particle optics (9 atoms, 240 k-points, 1 k-point for the optics, 17 empty bands, spin-polarised): 61 s on 16 vCPUs (Intel Xeon).", "Together these used 42 vCPU-minutes."]}}